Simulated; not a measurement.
{"formula": "C12H19CuN5O2S", "space_group": "P-1", "property": "effective masses", "method": {"name": "r²SCAN+rVV10 without spin–orbit coupling or phonons, as the bare bands' conductivity masses, averaged over each edge's carriers at 300 K", "program": "The DFT code and BoltzTraP2 26.3.1"}, "notes": ["A carrier's mass is the harmonic mean over directions.", "The distance to the next band is the least at one k-point, among the states within 0.1 eV of the edge.", "The moments are held in their order, which a real crystal may have lost at 300 K. Another order, even of nearly the same energy, can halve or double a heavy mass.", "Values are capped at 50 mₑ. A heavier mass is only rough, and the interpolation's noise can make it far too light.", "Coordinates of k are in the reciprocal axes of the conventional cell.", "The remaining notes are on the crystal's structure and ground state.", "Without a U, the gap in r²SCAN+rVV10 of a compound with moments on an open d shell can be several times too narrow.", "r²SCAN+rVV10 can choose the wrong magnetic order, or give one to a crystal that really has none."], "caution": "Some of these results are doubtful; see the notes after them.", "structure": {"cell": {"a": 6.876, "b": 7.671, "c": 13.962, "alpha": 88.83, "beta": 97.04, "gamma": 100.88}, "sites": [["Cu", "2i", 0.102, 0.3895, 0.3088], ["C", "2i", 0.0048, 0.6637, 0.1654], ["C", "2i", 0.1586, 0.6447, 0.8598], ["C", "2i", 0.1912, 0.8237, 0.8158], ["C", "2i", 0.2188, 0.7513, 0.2018], ["C", "2i", 0.2302, 0.4456, 0.5044], ["C", "2i", 0.2605, 0.7853, 0.3102], ["C", "2i", 0.2528, 0.2259, 0.1348], ["C", "2i", 0.2684, 0.6188, 0.458], ["C", "2i", 0.2743, 0.4156, 0.6096], ["C", "2i", 0.2717, 0.6208, 0.9556], ["C", "2i", 0.3161, 0.9813, 0.8667], ["C", "2i", 0.3587, 0.7818, 0.5153], ["O", "2i", 0.1049, 0.1533, 0.4709], ["O", "2i", 0.1157, 0.9796, 0.68], ["N", "2i", 0.0358, 0.5232, 0.8093], ["N", "2i", 0.0987, 0.8254, 0.7296], ["N", "2i", 0.1496, 0.3163, 0.4435], ["N", "2i", 0.165, 0.1867, 0.0584], ["N", "2i", 0.224, 0.6218, 0.365], ["H", "2i", 0.0318, 0.9418, 0.6145], ["H", "2i", 0.0253, 0.3156, 0.9122], ["H", "2i", 0.0982, 0.2711, 0.8004], ["H", "2i", 0.1665, 0.8757, 0.3307], ["H", "2i", 0.2043, 0.5003, 0.6514], ["H", "2i", 0.2496, 0.8798, 0.166], ["H", "2i", 0.2636, 0.7297, 1.0032], ["H", "2i", 0.2172, 0.4945, 0.9891], ["H", "2i", 0.2191, 0.2774, 0.6265], ["H", "2i", 0.2758, 0.8881, 0.4953], ["H", "2i", 0.2353, 0.0282, 0.9211], ["H", "2i", 0.3214, 0.6706, 0.1798], ["H", "2i", 0.3619, 0.7591, 0.5926], ["H", "2i", 0.3538, 0.0878, 0.8157], ["H", "2i", 0.4158, 0.8536, 0.3283], ["H", "2i", 0.4296, 0.6286, 0.9477], ["H", "2i", 0.4343, 0.4476, 0.6336], ["H", "2i", 0.4535, 0.9482, 0.9039], ["H", "2i", 0.5126, 0.8284, 0.4999], ["S", "2i", 0.374, 0.282, 0.2418]], "relaxed_in": "r²SCAN+rVV10", "starting_structure": "a measured one from the Crystallography Open Database"}, "values": {"electron_mass_mₑ": "over 50", "electron_masses_by_direction_mₑ": {"at 4° from b": 48, "at 9° from the normal to the bc plane": "over 50", "at 8° from c": "over 50"}, "electron_density_of_states_mass_mₑ": 16, "effective_density_of_conduction_states_at_300_K_per_cm3": 1.6e+21, "conduction_bottom_at": "zone-boundary point k = (0, 0, 0.5)", "distance_to_the_next_conduction_band_of_its_spin_eV": 0.19, "hole_mass_mₑ": "over 50", "hole_masses_by_direction_mₑ": {"at 3° from the normal to the ac plane": 35, "at 31° from the normal to the bc plane": "over 50", "at 5° from [10−1]": "over 50"}, "hole_density_of_states_mass_mₑ": 15, "effective_density_of_valence_states_at_300_K_per_cm3": 1.4e+21, "valence_top_at": "zone-boundary point k = (0, 0.5, 0)", "distance_to_the_next_valence_band_of_its_spin_eV": 0.67}, "ground_state": {"method": "r²SCAN+rVV10", "program": "dft", "energy_above_hull_meV_per_atom": 261, "magnetic_order": "antiferromagnetic", "kind_of_order_is_decided_in_this_method": false}, "notes_on_the_results": {"notes": ["Electrons, whose edge lies at the zone-boundary point k = (0, 0, 0.5): 48.5 mₑ at 4° from b, 490 at 9° from the normal to the bc plane and 1200 at 8° from c, with a harmonic mean of 130. Their density-of-states mass, with all bands and valleys, is 15.7 mₑ. At the edge's own wavevector, the next band of its spin lies 0.29 eV higher. Among the states within 0.1 eV of the edge, that vertical distance falls to about 0.19 eV.", "Holes, whose edge lies at the zone-boundary point k = (0, 0.5, 0): 35.0 mₑ at 3° from the normal to the ac plane, 220 at 31° from the normal to the bc plane and 440 at 5° from [10−1], with a harmonic mean of 85. Their density-of-states mass, with all bands and valleys, is 14.6 mₑ. At the edge's own wavevector, the next band of its spin lies 0.70 eV lower. Among the states within 0.1 eV of the edge, that vertical distance falls to about 0.67 eV.", "HSE06 puts the conduction bottom at zone-boundary point k = (0, 0.5, 0), so the electrons' masses may differ from these.", "The gap of these bands, 1.38 eV, is well under HSE06's, 2.98, but HSE06 can overstate the gaps of such compounds, so either may be the nearer.", "The remaining notes are on the crystal's structure and ground state.", "Its volume ends 8% smaller than in the measured structure from which it began. The calculation leaves out thermal and zero-point expansion.", "The magnetic order is undecided, since the lowest states are too close to rank with confidence.", "The gap depends on the order: in r²SCAN+rVV10 and on the same k-points, another state, with a net moment of 1.0 μB per formula unit, has a gap that is 0.06 eV narrower."], "on_the_method": {"known_error": "We have no test on magnets or on crystals of molecules or on bands as narrow as its electrons' and holes', whose masses depend strongly on the functional, and whose real carriers often hop as small polarons."}}, "run_times": {"this_property": ["r²SCAN+rVV10 single point with band energies, 4 runs (80 atoms, 60 k-points, spin-polarised): from 5.3 min (bands at 47 k-points) to 12 min (bands at 320 k-points) on 16 vCPUs (Intel Xeon), summing to 34 min.", "BoltzTraP2, band interpolation and Boltzmann transport (80 atoms, 8 bands, 49 irreducible k-points): 4 s on 4 vCPUs (AMD EPYC).", "Together these used 9.1 vCPU-hours."]}}